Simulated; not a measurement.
{"formula": "Cu3Ta7O19", "space_group": "P6_3/m", "property": "spin–orbit splittings at the band edges", "method": {"name": "r²SCAN with spin–orbit coupling", "program": "dft", "known_error": "In our tests on 11 semiconductors with no atom heavier than tellurium, r²SCAN's split-off energies were typically 5% under the measured ones (in Carrier and Wei, arXiv:cond-mat/0403409), while its gaps are usually too narrow, and its spin splittings have had only one test against measurement (Sakano et al., arXiv:1205.3005)."}, "notes": ["The bands, and so the gap, were made self-consistent with spin–orbit coupling, with no atom moved.", "The crystal has an inversion, which with time reversal keeps every level twofold, so no band's spins are split.", "The remaining notes are on the crystal's structure and ground state.", "r²SCAN binds monovalent Cu in oxides too weakly against divalent Cu and the metal, by about 0.1 eV for each Cu atom in our test against measurement. So it makes Cu₂O unstable against CuO and Cu, though the real one is stable.", "r²SCAN puts Cu's and Ag's filled d levels too high, so such a compound's gap is typically 0.8 to 1.5 eV too narrow, and can close."], "values": {"r²SCAN_gap_without_the_coupling_eV": 1.4, "r²SCAN_gap_with_the_coupling_eV": 1.36, "valence_top_at": "Γ", "conduction_bottom_at": "M", "valence_spin_splitting_meV": 0, "valence_spin_splitting_coefficient_α_eV_Å": 0, "conduction_spin_splitting_meV": 0, "conduction_spin_splitting_coefficient_α_eV_Å": 0}, "structure": {"cell": {"a": 6.229, "c": 20.213}, "sites": [["Cu", "6g", 0.5, 0, 0], ["Ta", "2b", 0, 0, 0], ["Ta", "12i", 0.0295, 0.3354, 0.1566], ["O", "4e", 0, 0, 0.1623], ["O", "4f", "1/3", "2/3", 0.1376], ["O", "6h", 0.0749, 0.362, 0.25], ["O", "12i", 0.029, 0.2773, 0.0563], ["O", "12i", 0.0855, 0.4196, 0.6543]], "relaxed_in": "r²SCAN", "starting_structure": "a calculated one from the Materials Project"}, "ground_state": {"method": "r²SCAN", "program": "dft", "energy_above_hull_meV_per_atom": 20, "magnetic_order": "none"}, "notes_on_the_results": {"notes": ["Without the coupling, neither edge is a threefold level that lies clear of the other bands, so no split-off energy is given."]}, "run_times": {"this_property": ["r²SCAN+SOC single point with band energies (58 atoms, 32 k-points, with a search for the band edges over many further k-points): 59 s on 16 vCPUs (AMD EPYC)."]}}